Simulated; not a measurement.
{"formula": "Ta3MoGa2C2", "space_group": "P3m1", "property": "orbital make-up of the electronic states", "method": {"name": "r²SCAN, with Löwdin's projections of the states", "program": "our DFT code", "known_error": "In our tests on 61 crystals, our DFT code and VASP agreed within 0.05 eV on a centre and 1 point on a share nine times in ten, but another choice of orbitals often changes a share by 10 to 60% of itself, and typically moves a centre by 0.1 eV, or by 0.3 for an early metal's d and 0.7 for a metal's p."}, "notes": ["Our DFT code projects the states on free atoms' orbitals, made orthogonal by Löwdin's method, and our own script averages over energy, so counts and shares are approximate.", "A shell's centre is the mean energy of the middle 80% of its filled states, over all its element's atoms, and its marks are the means around their 10% and 90% points. Its count includes its share of the bonds, so a formally empty shell has one too.", "Energies are from the Fermi level, and states are counted down to −17 eV. A shell may have gaps between its marks, so its centre is a mean and needn't be a level. Weight in a distant band can pull a mark far out, and the centre too.", "Densities of states are of both spins, and are converged to about 5%, except beside narrow peaks and in dips. Those at the Fermi level are averaged over about 0.1 eV, so beside a steep edge they take in its tail.", "The rest of the states lies in shells that aren't named, such as most elements' outer s, or in no orbital, as between the atoms. Most metals' empty p shells aren't projected on, so their neighbours' counts and shares take in part of that weight.", "These states are calculated without spin–orbit coupling, which would split Ta 5d."], "structure": {"cell": {"a": 3.112, "c": 13.3}, "sites": [["Ta", "1a", 0, 0, 0], ["Ta", "1a", 0, 0, 0.3227], ["Ta", "1b", "1/3", "2/3", 0.5072], ["Mo", "1b", "1/3", "2/3", 0.8236], ["Ga", "1a", 0, 0, 0.6692], ["Ga", "1b", "1/3", "2/3", 0.1615], ["C", "1c", "2/3", "1/3", 0.415], ["C", "1c", "2/3", "1/3", 0.9081]], "relaxed_in": "r²SCAN", "starting_structure": "a calculated one from the Open Quantum Materials Database"}, "values": {"filled_shells": {"Ta 5d": {"electrons_per_atom": 3.9, "centre_eV": -3.76, "lower_mark_eV": null, "upper_mark_eV": -0.8}, "Mo 4d": {"electrons_per_atom": 5.2, "centre_eV": -3.58, "lower_mark_eV": -8.0, "upper_mark_eV": -0.7}, "Ga 4s": {"electrons_per_atom": 1.1, "centre_eV": -6.98, "lower_mark_eV": -9.5, "upper_mark_eV": -3.9}, "Ga 4p": {"electrons_per_atom": 2.2, "centre_eV": -3.58, "lower_mark_eV": -8.0, "upper_mark_eV": -1.5}, "C 2p": {"electrons_per_atom": 3.2, "centre_eV": -5.53, "lower_mark_eV": -7.2, "upper_mark_eV": -3.7}}, "states_at_the_fermi_level_per_eV_per_atom": 0.39, "mean_states_per_eV_per_atom_in_ranges_from_the_fermi_level": {"−1.5 to 0 eV": 0.32, "−0.3 to 0 eV": 0.35, "0 to 0.3 eV": 0.47, "0 to 1.5 eV": 0.54}, "shares_at_the_fermi_level_percent": {"Ta 5d": 53, "Mo 4d": 26, "Ga 4p": 9, "C 2p": 6, "Ga 4s": 3, "the rest": 3}, "states_at_the_fermi_level_per_eV_per_atom_of_its_element": {"Ta 5d": 0.55, "Mo 4d": 0.79, "Ga 4s": 0.049, "Ga 4p": 0.14, "C 2p": 0.095}}, "ground_state": {"method": "r²SCAN", "program": "our DFT code", "energy_above_hull_meV_per_atom": 63, "magnetic_order": "none"}, "notes_on_the_results": {"notes": ["Part of Ta 5d lies far down, among the s bands, which pull its lower mark down to −8.8 eV, so that isn't given as a value.", "Within 1.5 eV of the Fermi level the density of states, per eV and atom and averaged over about 0.1 eV, is highest (0.64) at +1.35 eV. Within 1.5 eV of the Fermi level it is lowest (0.25) at −1.35 eV."]}, "run_times": {"this_property": ["Our DFT code, r²SCAN single point with density of states (8 atoms, 507 k-points, 2,880-point k-mesh for the density of states): 25 s on 16 vCPUs (AMD EPYC)."]}}